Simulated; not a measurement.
{"formula": "Ir2CuInB", "space_group": "P4/mmm", "property": "orbital make-up of the electronic states", "method": {"name": "r²SCAN, with Löwdin's projections of the states", "program": "our DFT code", "known_error": "In our tests on 61 crystals, our DFT code and VASP agreed within 0.05 eV on a centre and 1 point on a share nine times in ten, but another choice of orbitals often changes a share by 10 to 60% of itself, and typically moves a centre by 0.1 eV, or by 0.3 for an early metal's d and 0.7 for a metal's p."}, "notes": ["Our DFT code projects the states on free atoms' orbitals, made orthogonal by Löwdin's method, and our own script averages over energy, so counts and shares are approximate.", "A shell's centre is the mean energy of the middle 80% of its filled states, over all its element's atoms, and its marks are the means around their 10% and 90% points. Its count includes its share of the bonds, so a formally empty shell has one too.", "Energies are from the Fermi level, and states are counted down to −12 eV, or −17 for In 5s, In 5p and B 2p. A shell may have gaps between its marks, so its centre is a mean and needn't be a level. Weight in a distant band can pull a mark far out, and the centre too.", "Densities of states are of both spins, and are converged to about 5%, except beside narrow peaks and in dips. Those at the Fermi level are averaged over about 0.1 eV, so beside a steep edge they take in its tail.", "The rest of the states lies in shells that aren't named, such as most elements' outer s, or in no orbital, as between the atoms. Most metals' empty p shells aren't projected on, so their neighbours' counts and shares take in part of that weight.", "These states are calculated without spin–orbit coupling, which would split In 5p and Ir 5d."], "values": {"filled_shells": {"Ir 5d": {"electrons_per_atom": 8.0, "centre_eV": -3.31, "lower_mark_eV": -6.5, "upper_mark_eV": -1.2}, "Cu 3d": {"electrons_per_atom": 9.7, "centre_eV": -3.45, "lower_mark_eV": -5.0, "upper_mark_eV": -2.0}, "In 5s": {"electrons_per_atom": 1.1, "centre_eV": -7.21, "lower_mark_eV": -8.5, "upper_mark_eV": -3.8}, "In 5p": {"electrons_per_atom": 2.1, "centre_eV": -4.4, "lower_mark_eV": -8.1, "upper_mark_eV": -1.8}, "B 2p": {"electrons_per_atom": 2.7, "centre_eV": -5.5, "lower_mark_eV": -8.1, "upper_mark_eV": -1.7}}, "states_at_the_fermi_level_per_eV_per_atom": 0.18, "mean_states_per_eV_per_atom_in_ranges_from_the_fermi_level": {"−1.5 to 0 eV": 0.54, "−0.3 to 0 eV": 0.19, "0 to 0.3 eV": 0.17, "0 to 1.5 eV": 0.34}, "shares_at_the_fermi_level_percent": {"Ir 5d": 52, "In 5p": 17, "B 2p": 12, "Cu 3d": 8, "In 5s": 3, "the rest": 8}, "states_at_the_fermi_level_per_eV_per_atom_of_its_element": {"Ir 5d": 0.23, "Cu 3d": 0.072, "In 5s": 0.023, "In 5p": 0.15, "B 2p": 0.1}}, "structure": {"cell": {"a": 4.119, "c": 4.062}, "sites": [["Ir", "2e", 0, 0.5, 0.5], ["Cu", "1a", 0, 0, 0], ["In", "1c", 0.5, 0.5, 0], ["B", "1b", 0, 0, 0.5]], "relaxed_in": "r²SCAN", "starting_structure": "a calculated one from the Alexandria database"}, "ground_state": {"method": "r²SCAN", "program": "our DFT code", "energy_above_hull_meV_per_atom": 88, "magnetic_order": "none"}, "notes_on_the_results": {"notes": ["Within 1.5 eV of the Fermi level the density of states, per eV and atom and averaged over about 0.1 eV, is highest (1.45) at −1.20 eV. Within 1.5 eV of the Fermi level it is lowest (0.17) at +0.15 eV."]}, "run_times": {"this_property": ["Our DFT code, r²SCAN single point with density of states (5 atoms, 9×9×9 k-mesh, 16×16×16 k-mesh for the density of states): 28 s on 4 vCPUs (Intel Xeon)."]}}